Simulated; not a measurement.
{"material": "amorphous SiO₂/largely crystalline HfO₂ with an oxide layer of 75% Sn and 25% Tm", "family": "dipole layers between amorphous silica and largely crystalline hafnia", "design": {"dopant": "Sn", "codopant": "Tm", "share": 25}, "added_cations_1e14_per_cm2": {"Sn": 5.44, "Tm": 1.81}, "method": "Learned potentials made this structure. NEP89 quenched the two films, and PET-MAD relaxed them, and then, with every mass set to 25 u, melted the middle of the stack at 5000 K, held it at 3200 K for 4.5 ps, cooled it to 1400 K in 9 ps and then to 100 K, and relaxed it. r²SCAN in our DFT code at 500 eV (PAW, Γ point, dipole correction) then relaxed it for up to 12 steps, towards 0.12 eV/Å. Atoms tagged 0 stayed where the potentials put them, and those tagged 2 moved as one body. The undoped stacks' and crystalline oxides' values were calculated beforehand in our DFT code, with the same PAW files. A threshold shift is the vacuum step of a blank, which is the same stack with a layer of HfO₂, less this stack's. The learned potential is poor for open 4f shells, so it melted Lu in place of Tm, and only the DFT relaxation tells the two apart. There Tm is trivalent, with its 4f electrons held in the core, so their levels are left out of the gap.", "check_against_measurements": "This method missed its check: for six elements, differences between mean shifts were 0.32 V off, where 0.25 was allowed and predicting no change gives 0.44. That supports a large change's direction, and not its size. The other quantities are unchecked. No measured shift was compared for Sn. No measured shift was compared for Tm.", "limits": "There is no silicon channel, gate metal or fixed charge, and the layer was put at the interface by hand. The potentials have no explicit long-range electrostatics. PET-MAD's energies favour large dipoles more than r²SCAN's do, so it probably exaggerates differences between layers. The slab's free faces can set its gap. The melt's height is fixed by an assumed volume for each oxide, which the added thickness mostly repeats.", "note": "This is one small glass. Its step scatters from glass to glass by 0.6 to 1.2 V, depending on the layer, so only the mean of many is a prediction. A state's shares are as our DFT code divides it among the atoms, and another division would give other shares.", "caution": "Some of these results are doubtful; see the notes after them.", "zero_of_the_shifts": "The blank only adds HfO₂ to HfO₂, which should shift nothing, yet its vacuum step lies 0.26 ± 0.05 V from that of the stack with no layer, for an unknown cause. So the zero of these shifts is unsure by about that much, and those from the blank were mostly more negative than the measured ones. This layer's mean shift is negative from the blank and positive from the stack with no layer, so the calculation doesn't show which way it moves a threshold.", "threshold_shift_of_all_cells_V": {"mean": -0.07, "standard_error": 0.075, "cells": 117, "mean_from_the_stack_with_no_layer": 0.19}, "r2SCAN": {"vacuum_step_hafnia_less_silica_eV": -1.007, "slab_gap_eV": 2.536, "highest_filled_state_shares": {"O": 0.95, "Si": 0.0, "Hf": 0.05, "Sn": 0.0, "Tm": 0.0}, "lowest_empty_state_shares": {"O": 0.56, "Si": 0.02, "Hf": 0.05, "Sn": 0.38, "Tm": 0.0}, "threshold_shift_V": -0.421, "largest_force_left_eV_per_angstrom": 0.046, "dopants": {"Sn": {"effective_coordination_number": 5.04, "oxygen_bond_angstrom": 2.027, "share_of_its_oxygens_on_Si": 0.31, "share_of_its_oxygens_on_Hf": 0.69}, "Tm": {"effective_coordination_number": 5.41, "oxygen_bond_angstrom": 2.199, "share_of_its_oxygens_on_Si": 0.42, "share_of_its_oxygens_on_Hf": 0.58}}, "Si_O_Si_bridges": 42, "oxygens_on_one_Si": 12, "O_O_bonds": 0}, "structure_from_the_learned_potentials": {"cell_angstrom": [10.5, 10.5, 29.0], "elements": "O Si Si Si O O O Si O O O Si Si O Si O Si Si Si O Si O O Si O O O Si Si O O O O O Si O O Si O O Si O O O O Si O O Si O O O O Si O Si O O O Si Si O O Si O O O O O O O O O O O O O O O Hf O O O Hf O O O Hf O O Hf O Hf O O O O Hf O O O Hf O O Hf O O Hf Hf Hf O O O Hf O Hf O O O O O Hf Hf Hf Hf O O O Hf Hf O O Hf O O O Hf Hf Hf O Hf O O O O Sn Tm Sn O Sn Sn O O O O O O O Tm O O O O O Sn Sn O", "tags": "00111100000110111001000110100110001110100111110011010100111110001101111012212111111212121221211121122221122121122121221212122111122212221121222111111111111111111111111", "positions_angstrom": [[3.377, 3.662, 5.748], [4.443, 4.417, 6.732], [7.212, 6.625, 8.872], [4.891, 2.157, 11.348], [2.978, 5.36, 13.064], [1.35, 6.715, 11.636], [4.053, 10.207, 8.196], [3.452, 9.07, 7.193], [10.32, 10.194, 5.561], [0.429, 7.787, 6.844], [9.6, 4.135, 7.059], [3.388, 9.186, 11.902], [5.028, 10.37, 9.494], [0.727, 4.237, 5.104], [1.769, 8.149, 16.172], [5.127, 1.41, 9.929], [0.81, 8.127, 11.031], [1.226, 7.245, 8.193], [0.24, 4.218, 8.178], [3.106, 7.706, 15.327], [5.361, 7.169, 6.676], [0.87, 9.965, 8.016], [9.397, 2.346, 5.07], [8.559, 8.241, 12.266], [0.682, 1.311, 9.923], [4.699, 8.564, 6.289], [5.625, 3.753, 14.333], [9.644, 3.925, 5.472], [10.428, 0.563, 8.691], [1.963, 9.264, 11.145], [8.208, 7.861, 9.216], [4.219, 6.012, 6.609], [7.773, 5.666, 7.703], [6.551, 6.678, 5.684], [0.961, 2.8, 10.55], [4.84, 3.71, 10.868], [10.38, 3.724, 9.69], [0.819, 9.331, 6.516], [3.514, 1.679, 12.023], [2.749, 7.837, 8.031], [1.814, 3.294, 5.95], [8.406, 6.666, 11.915], [7.479, 4.21, 12.372], [3.14, 9.909, 13.358], [1.62, 7.496, 17.654], [2.91, 6.305, 11.737], [6.019, 4.172, 6.339], [0.948, 5.666, 8.289], [7.895, 9.374, 9.735], [9.104, 10.358, 9.326], [9.992, 1.498, 7.438], [10.091, 8.653, 11.903], [1.41, 1.772, 5.54], [3.72, 4.207, 9.81], [2.364, 9.515, 6.065], [7.235, 5.285, 6.194], [3.705, 7.628, 12.269], [2.392, 3.355, 10.076], [0.502, 7.857, 9.497], [6.838, 3.092, 13.361], [7.1, 5.68, 11.772], [4.112, 3.984, 8.256], [5.928, 7.349, 8.204], [10.37, 1.303, 5.856], [6.843, 5.716, 10.152], [7.959, 2.424, 14.291], [1.483, 3.366, 7.548], [7.668, 9.244, 11.357], [4.522, 9.612, 10.852], [5.907, 6.237, 12.64], [3.43, 5.746, 10.319], [8.346, 4.826, 5.077], [8.645, 6.984, 20.342], [3.403, 5.33, 22.112], [10.402, 0.079, 22.109], [8.694, 1.31, 20.209], [6.902, 7.857, 21.922], [5.366, 9.132, 20.165], [10.088, 5.322, 13.741], [1.601, 5.358, 17.8], [5.213, 6.462, 20.35], [1.662, 6.876, 20.298], [5.078, 7.54, 18.164], [10.403, 3.856, 23.498], [10.2, 5.94, 18.348], [8.651, 2.562, 23.869], [6.756, 1.04, 18.503], [1.653, 1.193, 22.392], [10.275, 9.401, 18.952], [5.152, 7.815, 23.877], [3.403, 3.854, 23.494], [0.51, 1.506, 14.615], [5.154, 1.192, 22.392], [0.975, 2.805, 12.198], [1.59, 1.423, 20.248], [10.302, 1.488, 18.051], [3.401, 2.603, 21.908], [8.618, 0.117, 18.351], [5.028, 1.439, 20.299], [1.656, 5.002, 23.928], [3.403, 0.076, 22.106], [8.653, 6.448, 22.409], [1.652, 2.562, 23.862], [7.096, 6.216, 18.408], [3.35, 2.745, 19.722], [8.653, 10.259, 23.926], [10.404, 5.332, 22.116], [6.768, 7.71, 19.82], [10.402, 9.112, 23.504], [2.192, 1.419, 13.49], [6.765, 3.771, 17.816], [5.153, 2.561, 23.864], [10.395, 2.607, 21.911], [6.422, 7.814, 16.689], [5.153, 5.001, 23.927], [10.405, 7.553, 19.65], [10.394, 7.859, 21.923], [8.65, 7.816, 23.884], [8.23, 6.567, 16.223], [6.901, 2.605, 21.909], [2.156, 9.76, 16.347], [8.652, 1.195, 22.394], [6.834, 2.696, 19.636], [5.155, 6.444, 22.405], [6.904, 3.854, 23.497], [8.618, 0.381, 16.423], [3.069, 9.439, 19.133], [9.542, 3.768, 16.493], [4.898, 10.481, 18.791], [3.403, 9.11, 23.501], [6.905, 5.33, 22.114], [1.654, 10.257, 23.923], [9.373, 1.991, 15.606], [5.152, 10.257, 23.924], [1.65, 7.816, 23.876], [8.655, 5.003, 23.93], [5.224, 5.284, 18.134], [3.567, 7.621, 19.735], [6.903, 9.11, 23.503], [5.602, 8.328, 14.852], [1.653, 6.445, 22.406], [6.904, 0.077, 22.109], [3.4, 7.855, 21.92], [7.553, 8.846, 18.261], [8.412, 8.325, 13.87], [4.322, 2.927, 15.577], [1.562, 0.161, 18.306], [9.458, 6.9, 14.754], [8.736, 3.786, 19.478], [1.359, 4.593, 14.008], [10.371, 2.6, 19.771], [6.104, 1.982, 12.413], [3.319, 5.796, 18.691], [1.512, 3.749, 19.151], [2.652, 3.156, 14.419], [3.871, 1.109, 14.977], [3.892, 3.88, 17.178], [5.534, 5.993, 16.19], [4.719, 6.417, 14.28], [0.446, 8.013, 15.283], [5.067, 3.84, 19.695], [5.255, 9.803, 16.894], [3.422, 1.397, 18.245], [6.518, 9.902, 9.098], [8.498, 4.933, 17.713], [4.052, 9.594, 15.305], [1.627, 5.253, 15.859]]}, "structure_after_r2SCAN": {"cell_angstrom": [10.5, 10.5, 29.0], "elements": "O Si Si Si O O O Si O O O Si Si O Si O Si Si Si O Si O O Si O O O Si Si O O O O O Si O O Si O O Si O O O O Si O O Si O O O O Si O Si O O O Si Si O O Si O O O O O O O O O O O O O O O Hf O O O Hf O O O Hf O O Hf O Hf O O O O Hf O O O Hf O O Hf O O Hf Hf Hf O O O Hf O Hf O O O O O Hf Hf Hf Hf O O O Hf Hf O O Hf O O O Hf Hf Hf O Hf O O O O Sn Tm Sn O Sn Sn O O O O O O O Tm O O O O O Sn Sn O", "tags": "00111100000110111001000110100110001110100111110011010100111110001101111012212111111212121221211121122221122121122121221212122111122212221121222111111111111111111111111", "positions_angstrom": [[3.377, 3.662, 5.748], [4.443, 4.417, 6.732], [7.225, 6.632, 8.854], [4.957, 2.135, 11.251], [3.012, 5.221, 12.885], [1.368, 6.736, 11.621], [4.053, 10.207, 8.196], [3.452, 9.07, 7.193], [10.32, 10.194, 5.561], [0.429, 7.787, 6.844], [9.6, 4.135, 7.059], [3.52, 9.074, 11.784], [5.094, 10.37, 9.423], [0.727, 4.237, 5.104], [1.891, 8.023, 15.866], [5.189, 1.415, 9.824], [0.854, 8.149, 11.012], [1.226, 7.245, 8.193], [0.24, 4.218, 8.178], [3.266, 7.528, 15.143], [5.361, 7.169, 6.676], [0.87, 9.965, 8.016], [9.397, 2.346, 5.07], [8.615, 8.2, 12.211], [0.67, 1.313, 9.934], [4.699, 8.564, 6.289], [5.816, 3.608, 14.24], [9.644, 3.925, 5.472], [10.428, 0.563, 8.691], [2.058, 9.236, 11.114], [8.238, 7.855, 9.166], [4.219, 6.012, 6.609], [7.773, 5.666, 7.703], [6.551, 6.678, 5.684], [0.974, 2.803, 10.535], [4.844, 3.704, 10.845], [10.392, 3.732, 9.692], [0.819, 9.331, 6.516], [3.587, 1.585, 11.894], [2.749, 7.837, 8.031], [1.814, 3.294, 5.95], [8.549, 6.616, 11.816], [7.625, 4.122, 12.251], [3.365, 9.772, 13.255], [1.642, 7.382, 17.333], [2.902, 6.25, 11.646], [6.019, 4.172, 6.339], [0.948, 5.666, 8.289], [7.922, 9.355, 9.706], [9.126, 10.351, 9.341], [9.992, 1.498, 7.438], [10.127, 8.699, 11.855], [1.41, 1.772, 5.54], [3.713, 4.182, 9.79], [2.364, 9.515, 6.065], [7.235, 5.285, 6.194], [3.807, 7.512, 12.126], [2.414, 3.294, 10.039], [0.512, 7.87, 9.49], [6.997, 2.977, 13.224], [7.25, 5.608, 11.701], [4.112, 3.984, 8.256], [5.928, 7.349, 8.204], [10.37, 1.303, 5.856], [6.904, 5.685, 10.109], [8.137, 2.249, 14.076], [1.483, 3.366, 7.548], [7.679, 9.18, 11.322], [4.638, 9.561, 10.761], [6.068, 6.151, 12.576], [3.38, 5.723, 10.204], [8.346, 4.826, 5.077], [8.864, 6.854, 20.023], [3.616, 5.175, 21.782], [10.615, -0.076, 21.779], [8.927, 1.145, 19.885], [7.114, 7.702, 21.592], [5.555, 8.982, 19.88], [10.224, 5.146, 13.509], [1.78, 5.225, 17.512], [5.419, 6.301, 20.017], [1.865, 6.74, 19.966], [5.341, 7.434, 17.883], [10.616, 3.701, 23.167], [10.381, 5.743, 18.082], [8.864, 2.407, 23.539], [6.975, 0.879, 18.216], [1.865, 1.037, 22.061], [10.493, 9.287, 18.65], [5.364, 7.659, 23.547], [3.616, 3.699, 23.164], [0.734, 1.446, 14.444], [5.367, 1.036, 22.061], [1.053, 2.861, 12.181], [1.804, 1.272, 19.897], [10.477, 1.373, 17.682], [3.614, 2.448, 21.578], [8.818, -0.064, 18.039], [5.222, 1.286, 19.965], [1.869, 4.847, 23.598], [3.615, -0.079, 21.776], [8.865, 6.293, 22.079], [1.864, 2.407, 23.532], [7.306, 6.029, 18.163], [3.573, 2.603, 19.365], [8.866, 10.104, 23.595], [10.616, 5.177, 21.786], [6.988, 7.566, 19.51], [10.614, 8.956, 23.174], [2.483, 1.232, 13.48], [6.922, 3.603, 17.521], [5.365, 2.406, 23.533], [10.608, 2.452, 21.58], [6.662, 7.632, 16.379], [5.366, 4.846, 23.597], [10.617, 7.418, 19.311], [10.606, 7.704, 21.592], [8.862, 7.66, 23.554], [8.442, 6.385, 15.984], [7.114, 2.45, 21.579], [2.322, 9.631, 16.018], [8.865, 1.04, 22.064], [7.029, 2.533, 19.338], [5.367, 6.288, 22.075], [7.117, 3.699, 23.167], [8.803, 0.165, 16.119], [3.28, 9.28, 18.746], [9.691, 3.624, 16.207], [5.119, 10.319, 18.494], [3.615, 8.955, 23.17], [7.117, 5.175, 21.784], [1.866, 10.102, 23.592], [9.56, 1.822, 15.4], [5.364, 10.102, 23.593], [1.862, 7.66, 23.546], [8.867, 4.848, 23.599], [5.418, 5.172, 17.934], [3.782, 7.511, 19.445], [7.115, 8.954, 23.173], [5.736, 8.108, 14.609], [1.865, 6.29, 22.075], [7.116, -0.078, 21.779], [3.613, 7.7, 21.59], [7.793, 8.668, 17.957], [8.493, 8.191, 13.816], [4.559, 2.751, 15.512], [1.757, 0.029, 17.984], [9.65, 6.721, 14.5], [8.919, 3.614, 19.185], [1.442, 4.269, 13.769], [10.571, 2.449, 19.444], [6.202, 1.922, 12.261], [3.502, 5.771, 18.326], [1.707, 3.616, 18.857], [2.934, 3.008, 14.308], [4.142, 0.942, 14.84], [4.017, 3.733, 17.068], [5.723, 5.811, 15.98], [4.774, 6.171, 14.132], [0.622, 7.918, 14.897], [5.276, 3.7, 19.455], [5.542, 9.663, 16.61], [3.66, 1.239, 17.886], [6.577, 9.905, 9.02], [8.68, 4.767, 17.439], [4.27, 9.394, 15.124], [1.728, 5.056, 15.581]]}, "notes_on_the_results": {"known_limit": "Where our DFT code holds a lanthanide's 4f shell in the core, it uses pslibrary's PAW files with an added f projector. That projector was set by agreement with VASP, so a repeat in VASP isn't wholly independent. "}, "run_times": ["melt and quench of 2 cells with the learned potential PET-MAD, 64 runs (167 atoms): 2,134 to 5,450 s each on 4 vCPUs (AMD EPYC, Intel Xeon).", "r²SCAN relaxation in our DFT code, 127 runs (167 atoms): 148 to 1,973 s each on 16 vCPUs (AMD EPYC, Intel Xeon).", "HSE06 single point in our DFT code, 4 runs (167 atoms): 492 to 807 s each on 16 vCPUs (AMD EPYC)."]}